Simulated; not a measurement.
{"formula": "LaIn", "space_group": "Pm-3m", "property": "relaxed structure and formation energy", "method": {"name": "r²SCAN", "program": "dft", "known_error": "On alloys and other crystals with few anions or none in our tests, it missed measured formation enthalpies by 0.05 eV per atom and volumes by 1.5% on average. Its competing phases and elements may have used one too. Put on one zero, their energies agreed within 0.13 meV per atom in nine of ten, but about one magnetic run in fifty ended in another state."}, "notes": ["A learned potential took the relaxation's first steps, and DFT finished it. No distortion of lower symmetry was looked for, except any that an order of spins or orbitals brings, so the crystal may be unstable against one.", "The hull is built from a list of measured and predicted phases of these elements, in the same method. Most of those were relaxed by a learned potential and then loosely by DFT, which in a few left the potential's cell as it was.", "The states at the Fermi level are averaged over about 0.1 eV.", "The formation energy is relative to double hcp La and tetragonal In.", "A real form can lie above another if it is made at high pressure or temperature. DFT can also misrank two forms, as r²SCAN puts rutile above anatase, and hcp Co above bcc."], "caution": "Some of these results are doubtful; see the notes after them.", "structure": {"cell": {"a": 3.956}, "sites": [["La", "1a", 0, 0, 0], ["In", "1b", 0.5, 0.5, 0.5]], "relaxed_in": "r²SCAN", "before_relaxation": {"source": "a calculated one from the Materials Project", "space_group": "Pm-3m", "cell": {"a": 3.954}, "sites": [["La", "1a", 0, 0, 0], ["In", "1b", 0.5, 0.5, 0.5]]}}, "values": {"formation_energy_eV_per_atom": -0.641, "energy_above_hull_meV_per_atom": 19, "cohesive_energy_eV_per_atom": 3.81, "band_gap_eV": 0.0, "states_at_fermi_level_per_eV_per_atom": 0.42, "unenhanced_sommerfeld_coefficient_mJ_per_K2_per_mol_of_atoms": 1.0, "density_g_per_cm3": 6.8, "volume_Å3_per_atom": 30.97, "magnetic_order": "none", "dimensions_of_bonding": 3, "is_polar": false, "nearest_neighbours_Å": {"La–In": 3.43}, "neighbours": {"La": "8 In at 3.43 Å and 6 La at 3.96 Å", "In": "8 La at 3.43 Å [cube]"}, "shortest_distances_of_other_pairs_Å": {"In–In": 3.96}, "lowest_mixture_of_other_formulas": [{"formula": "La16In13", "space_group": "P-62m", "share_of_atoms": 0.707, "formation_energy_eV_per_atom": -0.595, "structure_is_by_analogy": true}, {"formula": "La3In5", "space_group": "Cmcm", "share_of_atoms": 0.293, "formation_energy_eV_per_atom": -0.686, "structure_is_by_analogy": true}], "energy_above_that_mixture_meV_per_atom": -19}, "notes_on_the_results": {"notes": ["The crystal lies 19 meV per atom above another structure of this formula, one from our own calculations in space group I4/mmm. That structure has a formation energy of −0.660 eV per atom and 30.5 Å³ per atom, and is listed with 8 atoms in its primitive cell. On its own mesh of k-points, that structure's gap is zero in r²SCAN.", "The relaxed crystal is itself among the listed phases, one from the Materials Project, and the Materials Project or the COD lists a sample in its space group.", "No lower state came from starting with parallel or opposed spins."]}, "run_times": {"relaxation_and_ground_state": ["r²SCAN single point, 8 runs: from 4 s (2 atoms, 864 k-points, light settings) to 11 s (4 atoms, 432 k-points, spin-polarised, light settings) on 4 vCPUs (AMD EPYC), summing to 51 s.", "r²SCAN relaxation, 2 runs (2 atoms, 4 steps): 6 s (1,458 k-points) and 8 s (3,456 k-points) on 4 vCPUs (AMD EPYC).", "r²SCAN single point with band energies (2 atoms, 686 k-points, bands at 140 k-points): 7 s on 4 vCPUs (AMD EPYC).", "Together these used 4.8 vCPU-minutes."]}}